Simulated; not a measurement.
{"formula": "Au3SbS3", "space_group": "R3c", "property": "large polarons", "method": {"name": "r²SCAN, by Fröhlich's model and Feynman's solution of it, from the band masses, the Born charges and the vibrations at Γ", "program": "dft", "known_error": "In our tests on six simple semiconductors and halides, the electrons' coupling lay within 20% of the value that follows from measurements in five (listed by Devreese, arXiv:cond-mat/0004497) and was half of it in CuCl (whose measured phonon we took from memory), and holes, edges of d or f bands and compounds of Pb, Bi or Po weren't tested."}, "notes": ["Spin–orbit coupling is left out. Where an edge is made of the levels of Au or Sb, other than s levels, it can change that carrier's mass severalfold, and the other values change with the mass.", "Masses are in electron masses, at the polar phonons' energy from each band edge, and α is the Fröhlich coupling. The model leaves out short-range forces, which can trap a carrier whatever its α.", "Here k is in the reciprocal vectors of the cell that is given.", "The remaining notes are on the crystal's structure and ground state.", "The gap in r²SCAN is typically 20 to 30% too narrow, by our tests."], "caution": "The crystal's structure or ground state is in some doubt; see the notes after the results.", "structure": {"cell": {"a": 10.952, "c": 9.267}, "sites": [["Au", "18b", 0.0628, 0.281, 0], ["Sb", "6a", 0, 0, 0.3147], ["S", "18b", 0.2102, 0.4445, 0.831]], "relaxed_in": "r²SCAN", "starting_structure": "a guess, made by putting other elements into another crystal's structure, and relaxing or resizing it with learned potentials"}, "values": {"electron_frohlich_coupling": 0.37, "electron_polaron_binding_meV": 6.8, "electron_polaron_mass_m_e": 0.38, "hole_frohlich_coupling": 0.507, "hole_polaron_binding_meV": 9.3, "hole_polaron_mass_m_e": 0.74, "mean_longitudinal_polar_phonon_meV": 18}, "ground_state": {"method": "r²SCAN", "program": "dft", "energy_above_hull_meV_per_atom": 3, "magnetic_order": "none"}, "notes_on_the_results": {"notes": ["ε∞ is 9.76 and ε₀ is 12.3, and 1/ε∞ − 1/ε₀, as a mean over directions, is 0.0212. The longitudinal polar modes that screen most lie between 8 and 42 meV. One mean stands for them only roughly.", "Electrons, at a point near k = (0.44, 0, 0.14): the conductivity mass is 0.35, and α uses ⟨√m⟩² = 0.36. Summed over the polar modes, α is 0.37, and with a mean phonon of 18 meV the length √(ħ/2mω) is 24.0 Å. The polaron is bound by 6.8 meV, and its mass is 0.38.", "Holes, at Γ: the conductivity mass is 0.68, and α uses ⟨√m⟩² = 0.68. Summed over the polar modes, α is 0.51, and with a mean phonon of 18 meV the length √(ħ/2mω) is 17.5 Å. The polaron is bound by 9.3 meV, and its mass is 0.74.", "The remaining notes are on the crystal's structure and ground state.", "Learned potentials relaxed some other structures of this formula and put them higher, and DFT didn't calculate them, so one may still be lower."]}, "run_times": {"this_property": ["r²SCAN DFPT Γ-point phonons, permittivity and Born charges with their ground state (14 atoms, 54 k-points, further k-points of its own for the field's response): 61 s on 16 vCPUs (AMD EPYC).", "r²SCAN single point with band energies, 2 runs (14 atoms, 54 k-points): 12 s (bands at 56 k-points) and 20 s (bands at 204 k-points) on 16 vCPUs (AMD EPYC).", "r²SCAN single point with band energies, 2 runs (14 atoms, 54 k-points): 14 s (bands at 1 k-point) and 20 s (bands at 5 k-points) on 4 vCPUs (Intel Xeon).", "Together these used 27 vCPU-minutes."]}}